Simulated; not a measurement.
{"title": "A matched pair for the selective deposition of Ru: Ru(tmm)(CO)₃, with benzotriazole as the inhibitor, on TiN(100) and on Si₃N₄", "precursor": "Ru(tmm)(CO)₃ [tricarbonyl(trimethylenemethane)ruthenium]", "inhibitor": "benzotriazole", "co-reactant": "H₂ [hydrogen]", "series": ["Selective deposition: Ru(tmm)(CO)₃ [tricarbonyl(trimethylenemethane)ruthenium], after each inhibitor, on two surfaces. The first is bare TiN(100), and the second is amorphous Si₃N₄ with 4.3 NH₂ and 4.3 NH per nm²"], "method": "Plane-wave PAW DFT, on periodic slabs. Learned potentials quenched any glass and proposed the poses and paths, and r²SCAN+rVV10 refined the lowest, so it gives the structures, bond lengths and charges. The other functionals' energies are single points on those structures, with hybrids only where the slab has a gap. A lower pose or path may exist, and only a few sorts of first reaction were searched. On a layer those were up to three sorts at what is left of the surface, and one attack on the inhibitor.", "known_errors": "Such calculations failed our test of whether they predict a measured selectivity. A kinetic rule, which we fixed beforehand, turned their energies into a call of growth on one surface, on the other, or with no selectivity. It was right for 22 of 50 published cases (44%), where always saying “no selectivity” is right for 25. Of the 25 selective cases it got 6 and had 3 backwards, and it called 9 of the other 25 selective. Where all the functionals agreed it was right for 19 of 38. On 24 further cases it got 11, as does that same guess. This tests the slabs, the energies and that rule together, and says nothing of any one energy's accuracy. The simpler comparisons of rates that are given here weren't tested themselves, and neither they nor the methods' agreement should be read as a forecast of whether or where a film grows. Each surface is one small, ideal patch, which is taken to stay as it is. A rate is that of the most reactive site that was found, however scarce, so a face with few such sites can seem as reactive as one with many. Steps, grain boundaries, dirt, later reactions, the precursor's decomposition in the gas and the growth of nuclei are left out, so a ratio of first steps' rates isn't a film's selectivity. This method's transition states missed our check against measurements: r²SCAN+rVV10 put 18 of 19, mostly of small molecules on silicon and metals, lower against the gas than experiments do, and was off by 0.38 eV on average (76% of their mean size, or 3.7 decades in a rate at 250 °C), and rev-vdW-DF2 by 0.30 eV (59%). A second check judged r²SCAN+rVV10's mean errors by pass marks that we fixed beforehand. Its measurements are mostly of small molecules, and its desorptions mostly of weakly bound ones, near 200 K. The 55 free-energy barriers to desorption from metals were 22% off, mostly too high, which passes, but is no better than guessing one value for all (rev-vdW-DF2 was 30% off, mostly too low, and misses). Without Au and Ag r²SCAN+rVV10's error is 32%, which would miss. The 31 on bare oxides and graphite were 18% off, which passes (rev-vdW-DF2 was 29% off, and misses). The 20 prefactors of desorption were 1.5 decades off, mostly too high, which only just passes, but is no better than guessing one value for all. The 16 free-energy barriers to a first reaction on metals were 26% off, mostly too low, which misses (rev-vdW-DF2 was 26% off, mostly too low, and misses). The 14 free-energy barriers to a layer's decomposition on metals were 51% off, mostly too high, which misses, and is no better than guessing one value for all (rev-vdW-DF2 was 50% off, and misses). The worst was four times too high, in a perfect layer that left its fragments no free site, and 3 more layers gave no value. The 10 chances that a precursor reacts at a collision were 4.2 decades off, too high in 8, which misses, and is no better than guessing one value for all (rev-vdW-DF2 was 4.0 decades off, too high in 8, and misses). About half of those references are our estimates from the dose that saturates a face, whereas the calculation is for its best site. The 12 chances that H₂ or CH₄ reacts at a collision with a metal were 1.6 decades off, too high in 12, which passes (rev-vdW-DF2 was 1.0 decades off, too high in 10, and passes). The 43 full layers' densities were 27% off, which misses. On metals the outcome was right for 42 of 43 molecules that react on heating, and 18 of 27 that leave whole, which misses. Another 5 of its slowest cases hadn't ended. No rate was checked for a precursor of Mo, Ru or Hf, on a native oxide, or for any precursor on a layer. The Si₃N₄ slab isn't in its lowest form. The values here count from the slab as it was prepared, unless they say otherwise.", "definitions": "Energies are electronic ones, in eV, with no zero-point term. A binding energy, a top and a reaction energy count from the surface and the molecule apart, and are negative where they lie lower. A reaction's top is its highest saddle, or what stands in for one, and its products may lie higher still. Its barrier is that top above the whole molecule's bound state, as it's given. No barrier was searched between that state and the gas or a path's start, so the desorption barrier is taken as the binding's size. A reaction's values are those of the site where its path was followed, and its product may lie lower at another. A table of the fastest reaction's rates takes each method's own fastest at each temperature. But on a layer each reaction's way in from the gas was followed too, and gives the top where it's the harder step. A layer's loss counts from the intact layer, with any co-reactant apart. It's that of one of the better-held molecules, so a weaker one may go sooner, and the last ones later. A method that has no value for it is given r²SCAN+rVV10's in the fates. Those and the uptakes are a freshly dosed layer's, before any co-reactant. A star marks what is bound to the surface, and ·H a molecule or ligand that has taken up a hydrogen.", "rates": {"about": "Rates are by transition-state theory, from each named method's energies on r²SCAN+rVV10's structures, with a value for each temperature. The spread is the range of the methods' logarithms. rev-vdW-DF2 and optB88-vdW are close kin, so their agreement shows little. Gases are ideal, with their translation, rigid rotation, symmetry number and spin. Calculated vibrations are r²SCAN+rVV10's harmonic ones, of the whole molecule and of the surface's light atoms that it engages. A small imaginary one counts as real, and any under 50 cm⁻¹ is raised to that. Estimated vibrations come from a rule of ours, which turns a gas's rigid motions into soft vibrations and is fitted to calculated ones, so their prefactors are only typical ones. On 919 calculated states, most of them outside that fit, it misses the free energy's thermal part by 12% on average (about 13-fold in a rate at 280 °C), and by far more with bulky ligands, so it's shifted to match a like calculated state where there is one. For a bulky precursor that is bonded or reacting on an insulator's layer, that shift instead comes from fits of ours to how tightly its structure is held, made on about 4,000 calculated states. With each face left out in turn, they miss those states' thermal part by 5% on average (about threefold in a rate at 250 °C). They're less sure in the most crowded states, and at a top that is no saddle. On a conductor's layer the same fits are used, and are less sure, since they were made on insulators. They're corrected there by half of their mean miss on the clean face, for that precursor or else for others. Every site is taken to cover 0.2 nm², to match the calculated one, to ignore its neighbours and to trap each molecule that strikes it while it's empty. Desorption follows from that by detailed balance. “At once” marks a constant over kT/h, about 10¹³ s⁻¹, where this theory fails and no spread is given. A reaction's rate is how fast an unreacted site is converted for good, if that were its only reaction. A product can fall back until its by-product leaves, or until a further step uses it up, which is assumed to take a second. Only the time that a site spends unreacted is counted, so a rate can exceed that step's. A layer's group that leaves as a molecule counts as lost only once it's in the gas. An H atom that splits off an arriving molecule on a metal is assumed not to return. The rate includes the wait for a molecule, so it can't exceed the collisions, and methods that all reach that limit may still differ on the barrier. Tunnelling, other conformers and a weakly bound molecule's free gliding are left out, so the spread isn't the whole error. These are single steps on an ideal face, and not rates of growth.", "celsius": [150, 250, 350], "pressures_Pa": {"precursor": 10, "inhibitor": 100, "co-reactant": 100}}, "surfaces": {"TiN(100)": {"is": "bare TiN(100)", "work_function_eV": {"r²SCAN+rVV10": 2.79}}, "Si₃N₄": {"is": "amorphous Si₃N₄ with 4.3 NH₂ and 4.3 NH per nm²", "note": "This is one patch of 1.2 nm² of one glass, whose sites differ from each other and from other patches'. Its top has tetrahedra that share an edge, which may be unusually reactive.", "slab's_band_edges_from_the_vacuum_eV": {"r²SCAN+rVV10": {"highest_filled": -4.53, "lowest_empty": -0.76}, "HSE06-D3(BJ)": {"highest_filled": -5.15, "lowest_empty": -0.75}}}}, "precursor_on_the_clean_surfaces": {"TiN(100)": {"whole_molecule": {"held_by": "2 bonds between its C and the face's Ti and 3 bonds between its O and the face's Ti", "shortest_distances_Å": {"its C to the face's Ti": 2.13, "its O to the face's Ti": 2.13}, "its_most_stretched_bond": "C–O, by 8%", "bader_charge_of_the_bound_molecule_e": -1.15, "binding_energy_eV": {"r²SCAN+rVV10": -1.53, "rev-vdW-DF2": -1.04, "optB88-vdW": -1.26, "spread": "0.49 eV (32%)"}, "vibrations": "calculated", "desorption": {"log10_prefactor_per_second_at_250_C": 19.3, "log10_rate_constant_per_second": {"r²SCAN+rVV10": [1.7, 5.1, 7.4], "rev-vdW-DF2": [7.6, 9.9, 11.4], "optB88-vdW": [5.0, 7.8, 9.6], "spread": [5.9, 4.8, 4.0]}}}, "fastest_reaction_by_r²SCAN+rVV10_at_250_C": {"equation": "Ru(tmm)(CO)₃ → Ru(tmm)(CO)₂* + CO*", "doubts": ["Some of these results are doubtful; see the notes after them."], "sort": "scission of its Ru–CO bond", "lengths_at_its_top_Å": {"Ru–C, parting": 2.74}, "bader_charge_of_the_gas's_atoms_at_its_end_e": -1.15, "reaction_energy_eV": {"r²SCAN+rVV10": -1.75, "rev-vdW-DF2": -1.32, "optB88-vdW": -1.57, "spread": "0.43 eV (25%)"}, "vibrations": "calculated", "log10_prefactor_per_second_at_250_C": 13.1, "notes_on_the_results": {"doubts": ["By r²SCAN+rVV10 at 250 °C its product mostly falls back, so its rate rests on the assumed further step, and would be higher if that is quicker, as when its parts move apart on the metal or one of them desorbs.", "Its reaction energy is that of a lower form of the product, to which no way was calculated."]}}, "other_reactions": [{"equation": "Ru(tmm)(CO)₃ → RuC₇H₆O₃*, with new covalent bonds", "r²SCAN+rVV10": {"reaction_energy_eV": -1.32}, "notes_on_the_results": {"doubts": ["At 250 °C its product mostly falls back."]}}, {"equation": "Ru(tmm)(CO)₃ → C₇H₅O₃Ru* + H*, by C–H scission, with the H going to the face's N", "r²SCAN+rVV10": {"reaction_energy_eV": 0.11}, "notes_on_the_results": {"doubts": ["At 250 °C its product mostly falls back."]}}]}, "Si₃N₄": {"whole_molecule": {"held_by": "no bond or hydrogen bond, going by distances", "shortest_distances_Å": {"its H to the face's N": 2.42}, "bader_charge_of_the_bound_molecule_e": -0.03, "binding_energy_eV": {"r²SCAN+rVV10": -0.68, "rev-vdW-DF2": -0.58, "optB88-vdW": -0.78, "HSE06-D3(BJ)": -0.76, "ωB97M-V": -0.72, "spread": "0.20 eV (29%)"}, "vibrations": "calculated", "desorption": {"log10_prefactor_per_second_at_250_C": 17.0, "log10_rate_constant_per_second": {"r²SCAN+rVV10": [10.3, 11.6, 12.4], "rev-vdW-DF2": [11.5, 12.6, "at once"], "optB88-vdW": [9.1, 10.6, 11.7], "HSE06-D3(BJ)": [9.3, 10.8, 11.8], "ωB97M-V": [9.8, 11.2, 12.1], "spread": [2.4, 2.0, null]}}}, "fastest_reaction_by_r²SCAN+rVV10_at_250_C": {"equation": "Ru(tmm)(CO)₃ → Ru(tmm)(CO)₂* + CO", "sort": "loss of its CO to the gas", "lengths_at_its_top_Å": {"Ru–C, parting": 2.59, "Ru–N, forming": 2.79}, "reaction_energy_with_the_by_product_in_the_gas_eV": {"r²SCAN+rVV10": 0.4, "rev-vdW-DF2": 0.5, "optB88-vdW": 0.27, "HSE06-D3(BJ)": 0.17, "ωB97M-V": 0.06, "spread": "0.44 eV (110%)"}, "desorption_barrier_of_the_by_product_eV": {"r²SCAN+rVV10": 0.23, "rev-vdW-DF2": 0.2, "optB88-vdW": 0.27, "HSE06-D3(BJ)": 0.23, "ωB97M-V": 0.22, "spread": "0.07 eV (30%)"}, "vibrations": "calculated", "log10_prefactor_per_second_at_250_C": 13.0}, "other_reactions": [{"equation": "N–H* + Ru(tmm)(CO)₃ → N–Ru(CO)₃(tmm·H)*", "doubts": ["Some of these results are doubtful; see the notes after them."], "r²SCAN+rVV10": {"reaction_energy_eV": -0.41}, "notes_on_the_results": {"doubts": ["At 250 °C its product mostly falls back.", "Its saddle is very loose, or another motion's.", "Its reaction energy is that of a lower form of the product, to which no way was calculated."]}}, {"equation": "Ru(tmm)(CO)₃ → RuC₇H₆O₃(NH₂)*, with what it took from the face in brackets", "r²SCAN+rVV10": {"reaction_energy_eV": -0.61}}]}}, "inhibitor_on_the_clean_surfaces": {"TiN(100)": {"whole_molecule": {"held_by": "3 bonds between its N and the face's Ti", "shortest_distances_Å": {"its N to the face's Ti": 2.12}, "its_most_stretched_bond": "N–N, by 10%", "bader_charge_of_the_bound_molecule_e": -0.96, "binding_energy_eV": {"r²SCAN+rVV10": -1.65, "rev-vdW-DF2": -1.3, "optB88-vdW": -1.53, "spread": "0.35 eV (21%)"}, "vibrations": "calculated", "desorption": {"log10_prefactor_per_second_at_250_C": 18.2, "log10_rate_constant_per_second": {"r²SCAN+rVV10": [-0.8, 2.8, 5.3], "rev-vdW-DF2": [3.3, 6.2, 8.1], "optB88-vdW": [0.6, 4.0, 6.2], "spread": [4.1, 3.4, 2.8]}}}, "fastest_reaction_by_r²SCAN+rVV10_at_250_C": {"equation": "benzotriazole → C₆H₄N₃* + H*, by N–H scission, with the H going to the face's N", "doubts": ["Some of these results are doubtful; see the notes after them."], "sort": "scission of its N–H bond at the face's N", "lengths_at_its_top_Å": {"N–H, parting": 1.27, "H–N, forming": 1.37}, "bader_charge_of_the_gas's_atoms_at_its_end_e": -0.43, "vibrations": "calculated and estimated", "log10_prefactor_per_second_at_250_C": 13.2, "notes_on_the_results": {"doubts": ["By r²SCAN+rVV10 at 250 °C its H could return within a second, so its rate holds only if that H is carried off."]}}, "other_reactions": [{"equation": "benzotriazole → C₆H₅N₃*, with its ring open"}]}, "Si₃N₄": {"whole_molecule": {"held_by": "1 hydrogen bond between its H and the face's N and 1 hydrogen bond between its N and the face's H", "shortest_distances_Å": {"its H to the face's N": 1.96, "its N to the face's H": 2.17}, "bader_charge_of_the_bound_molecule_e": -0.03, "binding_energy_eV": {"r²SCAN+rVV10": -1.09, "rev-vdW-DF2": -1.03, "optB88-vdW": -1.2, "HSE06-D3(BJ)": -1.16, "ωB97M-V": -1.14, "spread": "0.17 eV (16%)"}, "vibrations": "calculated", "desorption": {"log10_prefactor_per_second_at_250_C": 17.1, "log10_rate_constant_per_second": {"r²SCAN+rVV10": [5.5, 7.7, 9.2], "rev-vdW-DF2": [6.1, 8.2, 9.7], "optB88-vdW": [4.1, 6.7, 8.3], "HSE06-D3(BJ)": [4.5, 7.0, 8.6], "ωB97M-V": [4.8, 7.2, 8.8], "spread": [2.0, 1.5, 1.4]}}}, "fastest_reaction_by_r²SCAN+rVV10_at_250_C": {"equation": "NH₂* + benzotriazole → C₆H₄N₃* + NH₃", "doubts": ["Some of these results are doubtful; see the notes after them."], "sort": "condensation of its N–H with the face's N–H group", "lengths_at_its_top_Å": {"N–H, parting": 2.52, "H–N, forming": 1.01, "Si–N, forming": 1.85}, "desorption_barrier_of_the_by_product_eV": {"r²SCAN+rVV10": 0.53, "rev-vdW-DF2": 0.49, "optB88-vdW": 0.54, "HSE06-D3(BJ)": 0.54, "ωB97M-V": 0.52, "spread": "0.05 eV (9%)"}, "vibrations": "calculated", "log10_prefactor_per_second_at_250_C": 12.9, "notes_on_the_results": {"doubts": ["Its saddle is very loose, or another motion's."]}}, "other_reactions": [{"equation": "benzotriazole → C₆H₄N₃* + H*, by N–H scission, opening one of the face's Si–N bonds", "notes_on_the_results": {"doubts": ["At 250 °C its product mostly falls back."]}}]}}, "inhibitor_layers": {"TiN(100)": {"form": "a layer of C₆H₄N₃ from benzotriazole, held by N–Ti bonds (benzotriazole → C₆H₄N₃* + ½ H₂)", "doubts": ["Some of these results are doubtful; see the notes after them."], "molecules_in_the_cell": 9, "molecules_per_nm2": 5.0, "height_Å": 7.1, "bonds_to_the_face": {"N–Ti": {"for_each_molecule": 2.0, "mean_Å": 2.17}}, "share_of_the_face_hidden_from_above": 1.0, "widest_opening_from_above_Å": 0.3, "widest_opening_with_one_missing_Å": 1.3, "energy_of_adding_the_first_eV": {"r²SCAN+rVV10": -2.14, "rev-vdW-DF2": -1.88, "optB88-vdW": -2.05, "spread": "0.26 eV (12%)"}, "notes_on_the_results": {"doubts": ["The program warned of the cell with 1 molecule (density in vacuum).", "The program warned of the cell with 2 molecules (density in vacuum).", "The program warned of the cell with 3 molecules (density in vacuum).", "The program warned of the cell with 4 molecules (density in vacuum).", "The program warned of the cell with 5 molecules (density in vacuum).", "The program warned of the cell with 6 molecules (density in vacuum).", "The program warned of the cell with 7 molecules (density in vacuum).", "The program warned of the cell with 8 molecules (density in vacuum).", "The program warned of the cell with 9 molecules (density in vacuum).", "The program warned of the cell with 10 molecules (density in vacuum).", "The program warned of the layer with a hole (density in vacuum)."]}}, "Si₃N₄": {"form": "a layer of C₆H₄N₃ from benzotriazole, held by N–Si bonds, in place of some of the face's NH₂ (benzotriazole + NH₂* → C₆H₄N₃* + NH₃)", "molecules_in_the_cell": 4, "molecules_per_nm2": 3.4, "height_Å": 5.2, "bonds_to_the_face": {"N–Si": {"for_each_molecule": 1.0, "mean_Å": 1.82}}, "hydrogen_bonds": {"the face's N–H to its N": {"for_each_molecule": 1.0, "mean_Å": 2.01}}, "share_of_the_face_hidden_from_above": 0.81, "widest_opening_from_above_Å": 2.6, "widest_opening_with_one_missing_Å": 3.7, "face's_protons_left_in_the_cell": {"N–H": 7}, "energy_of_adding_the_first_eV": {"r²SCAN+rVV10": -0.5, "rev-vdW-DF2": -0.49, "optB88-vdW": -0.61, "HSE06-D3(BJ)": -0.56, "ωB97M-V": -0.54, "spread": "0.12 eV (24%)"}, "loss_by_heat": {"equation": "C₆H₄N₃* + H* → benzotriazole", "doubts": ["Some of these results are doubtful; see the notes after them."], "reaction_energy_with_the_by_product_in_the_gas_eV": {"r²SCAN+rVV10": 3.75, "rev-vdW-DF2": 3.48, "optB88-vdW": 3.74, "HSE06-D3(BJ)": 3.89, "ωB97M-V": 3.9, "spread": "0.42 eV (11%)"}, "vibrations": "calculated", "log10_rate_per_molecule_per_second": {"r²SCAN+rVV10": [-28.1, -19.4, -13.6], "rev-vdW-DF2": [-24.3, -16.5, -11.4], "optB88-vdW": [-27.7, -19.0, -13.2], "HSE06-D3(BJ)": [-30.2, -21.1, -15.0], "ωB97M-V": [-30.6, -21.4, -15.2], "spread": [6.3, 4.9, 3.8]}, "notes_on_the_results": {"doubts": ["Its path passes through a minimum at -0.18 eV in r²SCAN+rVV10, and its rate includes the wait there, with another state's vibrations standing in for that minimum's.", "Its saddle is very loose, or another motion's.", "The layer is crowded, in that its weakest molecule gains 0.5 eV less than a lone one in r²SCAN+rVV10. Any one molecule's loss can relieve that, so a fast loss may only thin the layer."]}}, "loss_by_H₂": {"equation": "C₆H₄N₃* + H₂ → benzotriazole + H*", "doubts": ["Some of these results are doubtful; see the notes after them."], "reaction_energy_with_the_by_product_in_the_gas_eV": {"r²SCAN+rVV10": 1.2, "rev-vdW-DF2": 1.09, "optB88-vdW": 1.36, "HSE06-D3(BJ)": 1.19, "ωB97M-V": 1.32, "spread": "0.27 eV (22%)"}, "vibrations": "calculated", "log10_rate_per_molecule_per_second": {"r²SCAN+rVV10": [-24.1, -18.9, -15.3], "rev-vdW-DF2": [-23.6, -18.5, -15.0], "optB88-vdW": [-24.5, -19.2, -15.6], "HSE06-D3(BJ)": [-23.7, -18.5, -15.1], "ωB97M-V": [-26.4, -20.7, -16.9], "spread": [2.8, 2.2, 1.9]}, "notes_on_the_results": {"doubts": ["The layer is crowded, in that its weakest molecule gains 0.5 eV less than a lone one in r²SCAN+rVV10. Any one molecule's loss can relieve that, so a fast loss may only thin the layer."]}}}}, "precursor_on_a_full_layer": {"TiN(100)": {"cell": "1.78 nm², with 277 atoms in the slab and its layer, 2×2 k-points and a cutoff of 540 eV", "not_searched": ["The clean face's reaction Ru(tmm)(CO)₃ → C₇H₅O₃Ru* + H*, by C–H scission, with the H going to the face's N wasn't searched here.", "The clean face's reaction Ru(tmm)(CO)₃ → RuC₇H₆O₃*, with new covalent bonds wasn't searched here."], "whole_molecule": {"held_by": "no bond or hydrogen bond, going by distances", "shortest_distances_Å": {"its C to an inhibitor's H": 2.72}, "height_of_its_Ru_above_the_undisturbed_layer's_highest_heavy_atom_Å": 3.5, "bader_charge_of_the_bound_molecule_e": -0.01, "binding_energy_eV": {"r²SCAN+rVV10": -0.4, "rev-vdW-DF2": -0.31, "optB88-vdW": -0.5, "spread": "0.19 eV (48%)"}, "vibrations": "estimated", "desorption": {"log10_rate_constant_per_second": {"r²SCAN+rVV10": ["at once", "at once", "at once"], "rev-vdW-DF2": ["at once", "at once", "at once"], "optB88-vdW": [12.9, "at once", "at once"]}}}}, "Si₃N₄": {"not_searched": ["The clean face's reaction Ru(tmm)(CO)₃ → RuC₇H₆O₃(NH₂)*, with what it took from the face in brackets wasn't searched here."], "whole_molecule": {"held_by": "no bond or hydrogen bond, going by distances", "shortest_distances_Å": {"its H to an inhibitor's H": 2.17}, "height_of_its_Ru_above_the_undisturbed_layer's_highest_heavy_atom_Å": 1.3, "bader_charge_of_the_bound_molecule_e": -0.03, "binding_energy_eV": {"r²SCAN+rVV10": -0.61, "rev-vdW-DF2": -0.51, "optB88-vdW": -0.78, "HSE06-D3(BJ)": -0.63, "ωB97M-V": -0.68, "spread": "0.27 eV (44%)"}, "vibrations": "estimated", "desorption": {"log10_prefactor_per_second_at_250_C": 17.6, "log10_rate_constant_per_second": {"r²SCAN+rVV10": [11.6, 12.8, "at once"], "rev-vdW-DF2": [12.8, "at once", "at once"], "optB88-vdW": [9.5, 11.1, 12.1], "HSE06-D3(BJ)": [11.4, 12.6, "at once"], "ωB97M-V": [10.7, 12.1, 12.9], "spread": [3.3, null, null]}}}}}, "precursor_on_a_layer_with_one_molecule_missing": {"TiN(100)": {"cell": "1.78 nm², with 264 atoms in the slab and its layer, 2×2 k-points and a cutoff of 540 eV", "not_searched": ["The clean face's reaction Ru(tmm)(CO)₃ → C₇H₅O₃Ru* + H*, by C–H scission, with the H going to the face's N wasn't searched here.", "The clean face's reaction Ru(tmm)(CO)₃ → RuC₇H₆O₃*, with new covalent bonds wasn't searched here."], "whole_molecule": {"held_by": "no bond or hydrogen bond, going by distances", "shortest_distances_Å": {"its H to an inhibitor's H": 2.22}, "height_of_its_Ru_above_the_undisturbed_layer's_highest_heavy_atom_Å": 3.3, "bader_charge_of_the_bound_molecule_e": 0.0, "binding_energy_eV": {"r²SCAN+rVV10": -0.44, "rev-vdW-DF2": -0.37, "optB88-vdW": -0.56, "spread": "0.19 eV (43%)"}, "vibrations": "estimated", "desorption": {"log10_rate_constant_per_second": {"r²SCAN+rVV10": ["at once", "at once", "at once"], "rev-vdW-DF2": ["at once", "at once", "at once"], "optB88-vdW": [12.2, "at once", "at once"]}}}}, "Si₃N₄": {"not_searched": ["The clean face's reaction Ru(tmm)(CO)₃ → RuC₇H₆O₃(NH₂)*, with what it took from the face in brackets wasn't searched here."], "whole_molecule": {"held_by": "no bond or hydrogen bond, going by distances", "shortest_distances_Å": {"its C to an inhibitor's C": 3.1}, "height_of_its_Ru_above_the_undisturbed_layer's_highest_heavy_atom_Å": -0.6, "bader_charge_of_the_bound_molecule_e": -0.02, "binding_energy_eV": {"r²SCAN+rVV10": -0.74, "rev-vdW-DF2": -0.61, "optB88-vdW": -0.94, "HSE06-D3(BJ)": -0.75, "ωB97M-V": -0.82, "spread": "0.33 eV (45%)"}, "vibrations": "estimated", "desorption": {"log10_prefactor_per_second_at_250_C": 17.6, "log10_rate_constant_per_second": {"r²SCAN+rVV10": [10.1, 11.5, 12.5], "rev-vdW-DF2": [11.6, 12.8, "at once"], "optB88-vdW": [7.7, 9.6, 10.9], "HSE06-D3(BJ)": [10.0, 11.5, 12.4], "ωB97M-V": [9.1, 10.7, 11.8], "spread": [3.9, 3.2, null]}}}, "fastest_reaction_by_r²SCAN+rVV10_at_250_C": {"equation": "Ru(tmm)(CO)₃ → Ru(tmm)(CO)₂* + CO", "doubts": ["Some of these results are doubtful; see the notes after them."], "sort": "loss of its CO to the gas", "lengths_at_its_top_Å": {"Ru–C, parting": 2.9, "Ru–N, forming": 3.0}, "reaction_energy_with_the_by_product_in_the_gas_eV": {"r²SCAN+rVV10": 0.7, "rev-vdW-DF2": 0.81, "optB88-vdW": 0.43, "HSE06-D3(BJ)": 0.62, "ωB97M-V": 0.28, "spread": "0.53 eV (76%)"}, "desorption_barrier_of_the_by_product_eV": {"r²SCAN+rVV10": 0.16, "rev-vdW-DF2": 0.13, "optB88-vdW": 0.2, "HSE06-D3(BJ)": 0.15, "ωB97M-V": 0.16, "spread": "0.07 eV (44%)"}, "vibrations": "estimated", "log10_prefactor_per_second_at_250_C": 12.3, "notes_on_the_results": {"doubts": ["Its saddle wasn't followed down to the reactants and the products."]}}}}, "comparison": {"about": "These are calculated steps on ideal slabs, and no forecast of whether or where a film grows, even where the methods agree. A rule that we built on such steps called 22 of 50 published cases of selective deposition rightly (44%), where always saying “no selectivity” gets 25. What follows comes from the same states as the rates above. The precursor's uptake is how often an empty site gains it for at least a second. Where the bound molecule stays that long, every collision is assumed to count, less any that a calculated saddle before that state turns back. Otherwise it's the collisions times the chance of its likeliest reaction that leaves its central atom there. It has a range where a product can fall back or carry that atom off, or where the whole molecule, if it ignored its neighbours, would fill most sites but leaves within a second, as the further step that uses that state up takes a second or no time. Where r²SCAN+rVV10 has a by-product leave within that second, its calculated exit is the further step, and gives no range. By our own criterion the inhibitor stays where a lone molecule takes the layer's form within 100 s at 100 Pa, and then can't return to the gas within a second. A form that loses an H to a metal, or an acidic one to a bare metallic nitride's N or a metal's adsorbed O (whose hop to the metal is assumed), stays instead unless it's over 0.2 eV uphill in free energy, with that H adsorbed or gone as H₂ at 0.1 Pa, and always where we lack the H's energy. The layer is then taken to be complete, unless heat removes one of its molecules, or takes one over the top of a scission on a metal (other than a β hydrogen's), within a second, which may only thin it, and the precursor then has no rate. Nor has it where a form that wouldn't last crosses such a top, or loses one of two fragments other than H, sooner than it returns to the gas. Otherwise, where no form stays the surface is taken to be clean, though a few molecules may still break there, and where only another form does, whose layer wasn't calculated, the precursor has no rate. A layer is full by our own cut-off on what a further molecule gains, and a missing molecule's site is as it was before the inhibitor came. Further bonds, cross-links and reactions of a molecule's leftover ligands are left out, and only a few sorts of loss were searched. A form that has given off a by-product is assumed not to return, though on a hydroxylated oxide it might, by taking a neighbouring OH's proton.", "the_inhibitor's_fate": {"TiN(100)": {"note": "These leave out its decomposition, which has no calculated rate.", "r²SCAN+rVV10": ["stays unless it decomposes", "stays unless it decomposes", "stays unless it decomposes"], "rev-vdW-DF2": ["stays unless it decomposes", "stays unless it decomposes", "stays but may not fill its layer"], "optB88-vdW": ["stays unless it decomposes", "stays unless it decomposes", "stays unless it decomposes"]}, "Si₃N₄": {"r²SCAN+rVV10": ["stays", "stays", "stays"], "rev-vdW-DF2": ["stays", "stays", "stays"], "optB88-vdW": ["stays", "stays", "stays"], "HSE06-D3(BJ)": ["reacts too slowly to stay", "stays", "stays"], "ωB97M-V": ["stays", "stays", "stays"]}}, "log10_of_the_precursor's_uptake_on_TiN(100)_over_that_on_Si₃N₄": {"without the inhibitor": {"r²SCAN+rVV10": ["9.8 to 14.6", "7.6 to 13.8", "4.3 to 12.1"], "rev-vdW-DF2": ["6.8 to 14.6", "3.6 to 12.0", "0.9 to 9.7"], "optB88-vdW": ["6.6 to 12.8", "3.6 to 11.2", "0.9 to 9.0"], "spread": [3.2, 4.0, 3.4]}}, "at_250_C": {"the inhibitor": "By r²SCAN+rVV10, on TiN(100) the inhibitor stays unless it decomposes, and on Si₃N₄ it stays. On TiN(100) the layer's form lasts only if the H that it loses is carried off. On TiN(100) no rate is given for the layer's loss by heat or H₂.", "without the inhibitor": "By r²SCAN+rVV10, on TiN(100) the precursor is taken up by reacting (Ru(tmm)(CO)₃ → Ru(tmm)(CO)₂* + CO*), at about 10^3 s⁻¹, or at about 10^4 s⁻¹ if the product of another path (Ru(tmm)(CO)₃ → RuC₇H₆O₃*, with new covalent bonds), which can fall back, is used up at once. On Si₃N₄ the precursor is taken up by reacting (Ru(tmm)(CO)₃ → Ru(tmm)(CO)₂* + CO), at about 10^-10 s⁻¹, or at about 10^-5 s⁻¹ if the product of another path (N–H* + Ru(tmm)(CO)₃ → N–Ru(CO)₃(tmm·H)*), which can fall back, is used up at once. Its calculated uptake is at least tenfold faster on TiN(100) by all 3 methods."}}, "run_times": {"about": "Measured hours of all the calculations that this pair draws on, most of which other records share. A card is a GPU.", "programs": ["dft", "dft", "PET-MAD-S 1.6.0", "simple-dftd3 1.7"], "r²SCAN+rVV10": {"core_hours": 2018.77}, "rev-vdW-DF2": {"core_hours": 175.68}, "optB88-vdW": {"core_hours": 232.69}, "HSE06-D3(BJ)": {"core_hours": 21.06, "card_hours": 0.17}, "ωB97M-V": {"core_hours": 70.54, "card_hours": 0.31}, "searches, and other runs": {"core_hours": 900.75, "card_hours": 0.38}}}